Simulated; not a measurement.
{"formula": "EuCo2Ga3", "space_group": "Cmcm", "property": "relaxed structure and formation energy", "method": {"name": "r²SCAN", "program": "dft", "known_error": "On magnetic metals in our tests, it missed measured formation enthalpies by 0.08 eV per atom and volumes by 2% on average. Its competing phases and elements may have used one too. Put on one zero, their energies agreed within 0.13 meV per atom in nine of ten, but about one magnetic run in fifty ended in another state."}, "notes": ["The hull is built from a list of measured and predicted phases of these elements, in the same method. Most of those were relaxed by a learned potential and then loosely by DFT, which in a few left the potential's cell as it was.", "In our tests the cohesive energies of 22 transition metals missed by 0.4 eV per atom on average, and a compound carries its elements' errors in proportion.", "The states at the Fermi level are averaged over about 0.1 eV.", "A label such as Ga1 counts that element's sites, in the structure's order.", "Our list of phases has no other structure of this formula, so none was compared.", "r²SCAN can give a metal moments that are too large, or that the real one lacks, and can choose the wrong order."], "structure": {"cell": {"a": 10.044, "b": 8.05, "c": 4.954}, "sites": [["Eu", "4c", 0, 0.1606, 0.25], ["Co", "8e", 0.2913, 0, 0], ["Ga", "4c", 0, 0.5614, 0.25], ["Ga", "8g", 0.1934, 0.7739, 0.25]], "relaxed_in": "r²SCAN", "before_relaxation": {"source": "a measured one from the Crystallography Open Database", "space_group": "Cmcm", "cell": {"a": 10.126, "b": 7.691, "c": 5.191}, "sites": [["Eu", "4c", 0, 0.163, 0.25], ["Co", "8e", 0.291, 0, 0], ["Ga", "4c", 0, 0.565, 0.25], ["Ga", "8g", 0.185, 0.764, 0.25]]}}, "values": {"formation_energy_eV_per_atom": -0.379, "energy_above_hull_meV_per_atom": 3, "cohesive_energy_eV_per_atom": 3.74, "band_gap_eV": 0.0, "states_at_fermi_level_per_eV_per_atom": 0.63, "unenhanced_sommerfeld_coefficient_mJ_per_K2_per_mol_of_atoms": 1.49, "density_g_per_cm3": 7.94, "volume_Å3_per_atom": 16.69, "magnetic_order": "antiferromagnetic", "kind_of_order_is_decided_in_this_method": true, "net_moment_μB_per_formula_unit": 0.0, "dimensions_of_bonding": 3, "is_polar": false, "nearest_neighbours_Å": {"Co–Ga": 2.41, "Eu–Ga": 3.19}, "neighbours": {"Eu": "11 Ga at 3.19 to 3.67 Å, 8 Co (4 at 3.43 and 4 at 3.66 Å) and 2 Eu at 3.58 Å", "Co": "6 Ga (2 at 2.41, 2 at 2.48 and 2 at 2.53 Å), 2 Co at 2.48 Å and 2 Eu at 3.43 Å", "Ga1": "4 Co at 2.48 Å, 4 Ga (2 at 2.59 and 2 at 2.67 Å) and 3 Eu (1 at 3.23 and 2 at 3.34 Å)", "Ga2": "4 Co (2 at 2.41 and 2 at 2.53 Å), 3 Ga (1 at 2.59 and 2 at 2.75 Å) and 4 Eu (2 at 3.19, 1 at 3.21 and 1 at 3.67 Å)"}, "lowest_mixture_of_other_formulas": [{"formula": "EuGa2", "space_group": "P6/mmm", "share_of_atoms": 0.5, "formation_energy_eV_per_atom": -0.638, "structure_is_from": "the Materials Project"}, {"formula": "CoGa", "space_group": "Pm-3m", "share_of_atoms": 0.333, "formation_energy_eV_per_atom": -0.189, "structure_is_from": "the Materials Project"}, {"formula": "Co", "share_of_atoms": 0.167}], "energy_above_that_mixture_meV_per_atom": 3}, "measured": ["Measured at an unlisted temperature: a = 10.126 Å, b = 7.691 Å and c = 5.191 Å (Izvestiya Akademii Nauk SSSR, Metally, page 204, 1986; COD 1525273). The relaxed volume is 0.9% smaller. In the measured cell, the relaxed fractional coordinates put every atom within 0.12 Å of its measured place. One Co atom's 2 nearest Co in the measured crystal lie at a mean of 2.60 Å, and in the relaxed one the same atoms lie at a mean of 2.48 Å. Either the calculation or the measurement may be at fault, since published coordinates are often much less sure than the cell.", "Measured: volume 16.84 Å³/atom (diffraction)."], "notes_on_the_results": {"notes": ["DFT reaches this structure both by itself and after a learned potential has taken the relaxation's first steps. No distortion of lower symmetry was looked for, except any that an order of spins or orbitals brings, so the crystal may be unstable against one.", "The formation energy is relative to distorted bcc Eu (antiferromagnetic in r²SCAN), ferromagnetic fcc Co (lower in r²SCAN than its usual form) and α-Ga.", "r²SCAN puts Eu's filled 4f levels too high, which narrows the gap of a compound of divalent Eu or closes it, and its volume can be 5% too small. r²SCAN puts the magnetic metals Cr, Fe and Co too low in energy beside many of their compounds, so one that has been made can seem unstable, most of all where that element is among its competing phases. In our tests, the formation energies of CoSb, Co₂P, Zr₂Co, HfCo₂, FeGe, FeSi and Cr₃Si lay about 0.1 to 0.2 eV per atom above measured ones, but those of Pt's alloys with Cr or Fe (CrPt₃, FePt, FePt₃ and Fe₃Pt) lay about as far below."]}, "run_times": {"relaxation_and_ground_state": ["r²SCAN single point, 2 runs (12 atoms, 54 k-points, spin-polarised): 22 to 24 s each on 4 vCPUs (AMD EPYC).", "r²SCAN single point, 17 runs (spin-polarised): from 11 s (12 atoms, 216 k-points, light settings) to 57 s (24 atoms, 216 k-points) on 16 vCPUs (AMD EPYC), summing to 7.1 min.", "r²SCAN relaxation, 3 runs (spin-polarised): from 22 s (12 atoms, 90 k-points, 6 steps) to 50 s (24 atoms, 108 k-points, 4 steps) on 16 vCPUs (AMD EPYC), summing to 1.8 min.", "r²SCAN single point, 7 runs (12 atoms, 216 k-points, spin-polarised, light settings): 49 s to 20 min each on 16 vCPUs (AMD EPYC), summing to 29 min.", "r²SCAN relaxation (12 atoms, 200 k-points, spin-polarised, 6 steps): 10 min on 16 vCPUs (AMD EPYC).", "r²SCAN single point with band energies (24 atoms, 216 k-points, bands at 135 k-points, spin-polarised): 1.8 min on 16 vCPUs (AMD EPYC).", "Together these used 13 vCPU-hours."]}}